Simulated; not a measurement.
{"formula": "KTcBr5", "space_group": "P-1", "property": "band gap", "method": {"name": "HSE06, without phonons or spin–orbit coupling", "program": "dft", "known_error": "In our one test on a magnet of a 4d or 5d metal HSE06's gap was about 2 eV wider than the measured one, and in 44 magnetic insulators of 3d metals it missed by 0.7 eV on average."}, "notes": ["Whether the gap is direct is judged in the zone of the magnetic cell, which is twice as large as the crystal's primitive cell and folds its bands.", "The remaining notes are on the crystal's structure and ground state.", "r²SCAN+rVV10 can choose the wrong magnetic order, or give one to a crystal that really has none."], "values": {"band_gap_eV": 1.79, "gap_type": "indirect", "least_direct_gap_eV": 1.83}, "structure": {"cell": {"a": 6.958, "b": 7.244, "c": 9.367, "alpha": 77.09, "beta": 69.25, "gamma": 72.39}, "sites": [["K", "2i", 0.155, 0.5396, 0.7277], ["Tc", "1a", 0, 0, 0], ["Tc", "1f", 0.5, 0, 0.5], ["Br", "2i", 0.1297, 0.0383, 0.7026], ["Br", "2i", 0.2448, 0.1779, 0.0144], ["Br", "2i", 0.2613, 0.6825, 0.0253], ["Br", "2i", 0.3355, 0.3075, 0.3585], ["Br", "2i", 0.3817, 0.8011, 0.3773]], "relaxed_in": "r²SCAN+rVV10", "starting_structure": "a calculated one from the Alexandria database"}, "ground_state": {"method": "r²SCAN+rVV10", "program": "dft", "energy_above_hull_meV_per_atom": 54, "band_gap_eV": 1.06, "magnetic_order": "antiferromagnetic"}, "notes_on_the_results": {"notes": ["The remaining notes are on the crystal's structure and ground state.", "The crystal's relaxation began in space group C2/c with 14 atoms in the primitive cell, and didn't keep that symmetry."]}, "run_times": {"this_property": ["HSE06 single point with band energies (28 atoms, 12 k-points, bands at 7 k-points, spin-polarised): 73 s on 32 vCPUs (Intel Xeon)."]}}